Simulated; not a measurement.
{"formula": "C6H15BrN3NaO3", "space_group": "P31c", "property": "spin–orbit splittings at the band edges", "method": {"name": "r²SCAN with spin–orbit coupling", "program": "dft", "known_error": "In our tests on 11 semiconductors with no atom heavier than tellurium, r²SCAN's split-off energies were typically 5% under the measured ones (in Carrier and Wei, arXiv:cond-mat/0403409), while its gaps are usually too narrow, and its spin splittings have had only one test against measurement (Sakano et al., arXiv:1205.3005)."}, "notes": ["The bands, and so the gap, were made self-consistent with spin–orbit coupling, with no atom moved.", "Coordinates of k are in the reciprocal axes of the conventional cell.", "The remaining notes are on the crystal's structure and ground state.", "The gap in r²SCAN+rVV10 is typically 20 to 30% too narrow, by our tests."], "structure": {"cell": {"a": 7.984, "c": 8.732}, "sites": [["Na", "2b", "1/3", "2/3", -0.0035], ["C", "6c", 0.1402, 0.4986, 0.4018], ["C", "6c", 0.1619, 0.6909, 0.3509], ["O", "6c", 0.1317, 0.6867, 0.1893], ["N", "6c", 0.0505, 0.3904, 0.8583], ["H", "6c", 0.0565, 0.2695, 0.886], ["H", "6c", 0.0601, 0.4, 0.7422], ["H", "6c", 0.0493, 0.708, 0.4087], ["H", "6c", 0.0913, 0.781, 0.166], ["H", "6c", 0.1461, 0.5043, 0.5274], ["Br", "2a", 0, 0, 0.1014]], "relaxed_in": "r²SCAN+rVV10", "starting_structure": "a measured one from the Crystallography Open Database"}, "values": {"r²SCAN_gap_without_the_coupling_eV": 4.83, "r²SCAN_gap_with_the_coupling_eV": 4.82, "valence_top_at": "near k = (0.46, 0.04, 0)", "conduction_bottom_at": "Γ", "valence_spin_splitting_meV": 3, "valence_spin_splitting_coefficient_α_eV_Å": "under 0.05", "conduction_spin_splitting_meV": 0, "conduction_spin_splitting_coefficient_α_eV_Å": "under 0.05"}, "ground_state": {"method": "r²SCAN+rVV10", "program": "dft", "energy_above_hull_meV_per_atom": 130, "magnetic_order": "none"}, "notes_on_the_results": {"notes": ["Without the coupling, neither edge is a threefold level that lies clear of the other bands, so no split-off energy is given.", "Spins at the valence edge: the band's two branches lie 3.1 meV apart. The edge lies 0.038 Å⁻¹ from M, where time reversal makes them meet, and under 1 meV higher than the band there. Near M they have no splitting that is linear in k, or one with a coefficient under 0.05 eV Å. The fit gives about 0.043, which is too small to be resolved here.", "Spins at the conduction edge: the band's two branches lie within 1 meV of each other. Near Γ they have no splitting that is linear in k, or one with a coefficient under 0.05 eV Å."]}, "run_times": {"this_property": ["r²SCAN single point (58 atoms, 3×3×3 k-mesh): 23 s on 4 vCPUs (AMD EPYC).", "r²SCAN single point (58 atoms, 96 k-points): 14 s on 16 vCPUs (AMD EPYC).", "r²SCAN single point with band energies, 2 runs (58 atoms, 3×3×3 k-mesh): 21 s (bands at 32 k-points) and 22 s (bands at 38 k-points) on 16 vCPUs (AMD EPYC).", "r²SCAN+SOC single point with band energies (58 atoms, 3×3×3 k-mesh, with a search for the band edges over many further k-points): 73 s on 16 vCPUs (AMD EPYC).", "Together these used 36 vCPU-minutes."]}}